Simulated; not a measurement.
{"formula": "LuFe2O4", "space_group": "Pm", "property": "band gap", "method": {"name": "HSE06, without phonons or spin–orbit coupling", "program": "dft", "known_error": "In our tests on 44 magnetic insulators of 3d metals, HSE06 missed the measured gap, mostly an edge of absorption, by 0.7 eV on average, and was usually too wide."}, "notes": ["Those differ slightly, which adds to the error of any difference between the runs, and can by itself fail a check.", "Whether the gap is direct is judged in the zone of the magnetic cell, which is twice as large as the crystal's primitive cell and folds its bands.", "The remaining notes are on the crystal's structure and ground state.", "r²SCAN+U can choose the wrong magnetic order, or give one to a crystal that really has none."], "caution": "The crystal's structure or ground state is in some doubt; see the notes after the results.", "values": {"band_gap_eV": 1.55, "gap_type": "indirect, but nearly direct", "least_direct_gap_eV": 1.58, "sizes_of_the_largest_moments_within_atomic_spheres_μB": {"Fe": 3.86, "O": 0.12}}, "measured": ["Measured on LuFe2O4 (R-3m): band gap 0.5 eV (optical spectroscopy).", "Measured on LuFe2O4 (R-3m): optical gap 0.5 eV (roughly, the onset of charge transfer from Fe²⁺ to Fe³⁺, at an unstated temperature, from optical transmittance, on a single crystal)."], "structure": {"cell": {"a": 5.82, "b": 3.249, "c": 8.389, "beta": 100.3}, "sites": [["Lu", "1a", 0, 0, 0], ["Lu", "1b", 0.4623, 0.5, 0.8685], ["Fe", "1a", 0.123, 0, 0.5658], ["Fe", "1a", 0.6607, 0, 0.5723], ["Fe", "1b", 0.3322, 0.5, 0.3062], ["Fe", "1b", 0.7997, 0.5, 0.293], ["O", "1a", 0.0861, 0, 0.313], ["O", "1a", 0.2049, 0, 0.8014], ["O", "1a", 0.5611, 0, 0.3299], ["O", "1a", 0.6895, 0, 0.7999], ["O", "1b", 0.2609, 0.5, 0.0732], ["O", "1b", 0.3939, 0.5, 0.5581], ["O", "1b", 0.7742, 0.5, 0.0631], ["O", "1b", 0.8711, 0.5, 0.539]], "relaxed_in": "r²SCAN+U (U = 2.5 eV on Fe)", "starting_structure": "a calculated one from the Open Quantum Materials Database"}, "ground_state": {"method": "r²SCAN+U", "program": "dft", "energy_above_hull_meV_per_atom": 27, "band_gap_eV": 1.07, "magnetic_order": "antiferromagnetic"}, "notes_on_the_results": {"notes": ["The remaining notes are on the crystal's structure and ground state.", "Another structure of this formula, one from the Materials Project in space group P-1, lies 7 meV per atom below the crystal.", "The lowest calculated mixture of competing phases rests on the fitted energy of Fe, with which that metal's compounds are usually off by 0.1 eV for each of its atoms, and seldom by over 0.3. Alloys and other metal-rich compounds of Fe are left out in r²SCAN+U, and one of them might lower the mixture.", "In its magnetic order, a distortion shifts atoms by up to 0.02 Å, which is averaged out in the structure that is given."]}, "run_times": {"this_property": ["HSE06 single point with band energies (28 atoms, 30 k-points, bands at 6 k-points, spin-polarised): 2.9 min on 16 vCPUs (AMD EPYC).", "PBEsol+U single point, 2 runs (28 atoms, 12 k-points, spin-polarised): 28 to 36 s each on 4 vCPUs (AMD EPYC).", "PBEsol+U search for the lowest filling of the orbitals (28 atoms, 12 k-points, spin-polarised, light settings): 3.8 min on 4 vCPUs (AMD EPYC).", "HSE06 single point with band energies (28 atoms, 30 k-points, bands at 6 k-points, spin-polarised): 27 min on 16 vCPUs (AMD EPYC).", "Together these used 8.3 vCPU-hours."]}}